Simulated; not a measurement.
{"title": "First ligand exchange, on β-Si₃N₄(0001) with 6.0 NH₂ and 6.0 NH per nm²: MgCp₂ binds at N–H and loses Cp as CpH", "sort": "first ligand exchange", "process": "Steps of this sort occur in a precursor's half-cycle of atomic layer deposition. These molecules and this surface are one of many combinations that were calculated for comparison, and need not be a working process.", "equation": "N–H* + MgCp₂ → N–Mg(C₅H₅)* + CpH", "notation": "A star marks what is bound to the surface. Cp is cyclopentadienyl.", "surface": "β-Si₃N₄(0001) with 6.0 NH₂ and 6.0 NH per nm²", "molecules": ["MgCp₂, bis(cyclopentadienyl)magnesium", "CpH, cyclopentadiene"], "series": [{"series": "on several surfaces: MgCp₂ binds at X–H and loses Cp as CpH", "what_changes": "the surface", "here": "β-Si₃N₄(0001) with 6.0 NH₂ and 6.0 NH per nm²"}, {"series": "on β-Si₃N₄(0001) with 6.0 NH₂ and 6.0 NH per nm²: M(C₅H₅)₂ binds at N–H and loses Cp as CpH", "what_changes": "the central atom M", "here": "Mg"}, {"series": "on β-Si₃N₄(0001) with 6.0 NH₂ and 6.0 NH per nm²: MgL₂ binds at N–H and loses L as HL", "what_changes": "the ligand L", "here": "Cp"}, {"series": "on β-Si₃N₄(0001) with 6.0 NH₂ and 6.0 NH per nm²: MgCp₂ loses one Cp after another, the first as it arrives from the gas", "what_changes": "the number of ligands already lost", "here": 0}], "method": {"slab": "The slab was cut from the bulk crystal, with five atomic planes. Its lowest layers are held at the bulk's places, and their cut bonds are capped with H. Its top was annealed with the learned potential PET-MAD-S 1.6, and r²SCAN+rVV10 then chose among several forms. The cell has r²SCAN+rVV10's own lattice constants. The crystal's own narrow channels run straight through the slab, to its held back. For this record DFT relaxed all but the 60 held atoms of the slab's 159 (Si₄₅N₆₉H₄₅), in a periodic cell of 13.16 by 13.16 Å at 120° (1.50 nm²) that is 27.5 Å high.", "dft": "Plane-wave PAW DFT in our DFT code, with a cutoff of 510 eV (around which the plane waves fade out), the Γ point alone, Gaussian smearing of 0.01 eV and a dipole correction. Each gas is one molecule in a box, at the same cutoff. Structures were converged on r²SCAN+rVV10's own forces, to 0.03 eV/Å unless a doubt says otherwise, by our optimiser, in which a learned potential only chooses the next point. Each energy is then a single point with a search for lower electronic states, magnetic ones included. The values in HSE06-D3(BJ), rev-vdW-DF2, RPBE and ωB97M-V are such single points on r²SCAN+rVV10's structures, and not those methods' own minima or saddles. RPBE has no dispersion term, so can put a state that dispersion binds, as it does a large adsorbed molecule, far too high.", "search": "Paths were searched with the potential PET-MAD (PET-MAD-S 1.6, learned from r²SCAN without spin), with D3(BJ) added. From 18 choices of reacting atoms it relaxed 209 poses with the bonds half made, tried to climb from 33 of them to saddles, and drove the bonds from 20 other starts, and found 48 paths, repeats included. The choices were of these sorts: at an NH₂ bonded to one Si, with that group's own hydrogen; at an NH bonded to two Si, with that group's own hydrogen; at an NH₂ bonded to one Si, with the proton of a neighbour, an NH bonded to two Si; at an NH bonded to two Si, with the proton of a neighbour, an NH₂ bonded to one Si; at an NH bonded to two Si, with that group's own hydrogen, from a start that also touches an NH₂ bonded to one Si; at an NH₂ bonded to one Si, with that group's own hydrogen, from a start that also touches an NH bonded to two Si; at an NH₂ bonded to one Si, with that group's own hydrogen, from a start that also touches an NH₂ bonded to one Si. A second learned potential made 175 further searches for saddles and relaxed 200 poses of the adsorbed gas. 9 of the lowest paths were then tried in DFT. The record gives one that runs downhill from the gas if there is one, and otherwise the lowest, preferring those without side reactions. Each saddle has a negative curvature in DFT, and was followed down on both sides. A lower path, or another reaction altogether, may exist. Any barrier between the gas and the path's start wasn't searched for in DFT.", "zero_point_terms": "They are harmonic, from the vibrations of 15 atoms at and around the reacting bonds, with all the others held. Each is for r²SCAN+rVV10's own states, and needn't suit a method whose value is between others. None is given for a value whose free molecule isn't wholly among those atoms.", "warnings": "The optimiser's points go through the program's interface for dynamics, which can warn of a trajectory's energy whenever the search jumps to an unrelated structure. A real change of electronic state at a given structure shows against its single point, and is then listed as a doubt."}, "known_errors": ["This sort of step missed our check against measurements. Against 4 measured apparent activation energies, of silanes with silica's OH and of water with Al–CH₃, with zero-point terms added, r²SCAN+rVV10 was off by 0.27 eV on average (31% of their mean size), and too low in 2. On the same structures the error was 0.26 eV (30%) in HSE06-D3(BJ), 0.28 eV (33%) in rev-vdW-DF2, 0.48 eV (56%) in RPBE. Of 5 differences over 0.3 eV between those cases, r²SCAN+rVV10 had the right sign in 3, and was off by 0.45 eV (55%) on average. One reference was measured in supercritical CO₂, and one is our slope through two measured rates. No barrier of a metal precursor, or on a nitride, was checked. As a rough test of energies, one molecule's ligand exchanges in r²SCAN+rVV10 released this share of a whole cycle's measured heat, which includes the film's condensation: 72% for Al₂O₃.", "In 97 random steps of this kind, searched with one potential, a second search with twice the tries found a path more than 0.1 eV lower, or one with no barrier, in 16, where barriers averaged 0.9 eV. Three slower ones hadn't ended, and neither search can find a mechanism that wasn't among its routes.", "On our structures, mostly of non-metals, VASP's single points repeated 133 of r²SCAN+rVV10's barriers to 0.008 eV on average (1% of their mean size), and 159 reaction energies to 0.012 eV (1%). A finer k-mesh moved such values by under 0.01 eV on average (under 1%), and by 0.17 eV at most.", "Energies are electronic ones, extrapolated to no smearing, with no zero-point, thermal or entropy terms and no spin–orbit coupling. They hold for this slab and coverage, and the slab's size wasn't varied for this case."], "doubts": ["Some of these results are doubtful; see the notes after them."], "reacting_bonds": {"site_and_mechanism": "at an NH₂ bonded to one Si, with that group's own hydrogen", "bonds_to_form": ["H137–C171", "Mg160–N134"], "bonds_to_break": ["N134–H137"], "bonds_free_to_break_or_stay": ["Mg160–C171", "Mg160–C172", "Mg160–C173", "Mg160–C174", "Mg160–C175"]}, "outcome": "One saddle was found on the path.", "values": [{"quantity": "barrier", "definition": "The energy of the saddle less that of the adsorbed complex. The path itself starts 0.21 eV above the latter, and no barrier between those two was calculated.", "eV": {"r²SCAN+rVV10": 1.36, "HSE06-D3(BJ)": 1.45, "rev-vdW-DF2": 1.27, "RPBE": 1.28, "ωB97M-V": 1.53}, "agreement": "The slab's 4 methods with dispersion span 0.26 eV, or 19% of r²SCAN+rVV10's value.", "zero_point_term_to_add_eV": {"r²SCAN+rVV10": -0.11}}, {"quantity": "saddle's energy from the gas", "definition": "The energy of the saddle less that of the reactants apart. It's negative where the saddle lies below the gas's level.", "eV": {"r²SCAN+rVV10": 0.63, "HSE06-D3(BJ)": 0.6, "rev-vdW-DF2": 0.66, "RPBE": 1.93, "ωB97M-V": 0.73}, "agreement": "The slab's 4 methods with dispersion agree on the sign, and span 0.13 eV, or 21% of r²SCAN+rVV10's value. RPBE, without dispersion, has the same sign as r²SCAN+rVV10."}, {"quantity": "reverse barrier", "definition": "The energy of the saddle less that of the path's end.", "eV": {"r²SCAN+rVV10": 0.21, "HSE06-D3(BJ)": 0.3, "rev-vdW-DF2": 0.25, "RPBE": 0.48, "ωB97M-V": 0.44}, "agreement": "The slab's 4 methods with dispersion span 0.23 eV, or 110% of r²SCAN+rVV10's value.", "zero_point_term_to_add_eV": {"r²SCAN+rVV10": -0.09}}, {"quantity": "largest rise", "definition": "Each method's own largest rise from one state to a later one, between the reactants and the products, among the states that it calculated. In r²SCAN+rVV10 it's from the adsorbed complex to the saddle.", "eV": {"r²SCAN+rVV10": 1.36, "HSE06-D3(BJ)": 1.45, "rev-vdW-DF2": 1.27, "RPBE": 1.93, "ωB97M-V": 1.53}, "agreement": "The slab's 4 methods with dispersion span 0.26 eV, or 19% of r²SCAN+rVV10's value.", "zero_point_term_to_add_eV": {"r²SCAN+rVV10": -0.11}}, {"quantity": "adsorption energy", "definition": "The energy of the adsorbed complex less that of the reactants apart. It's negative where the gas binds, before it reacts. In that state a ligand has slipped on its centre (Mg160–C173, Mg160–C174 and Mg160–C175 parted). Only places near the reacting sites were searched.", "eV": {"r²SCAN+rVV10": -0.73, "HSE06-D3(BJ)": -0.85, "rev-vdW-DF2": -0.61, "RPBE": 0.64, "ωB97M-V": -0.8}, "agreement": "The slab's 4 methods with dispersion agree on the sign, and span 0.24 eV, or 33% of r²SCAN+rVV10's value. RPBE, without dispersion, has the opposite sign to r²SCAN+rVV10."}, {"quantity": "reaction energy", "definition": "The energy of the products apart less that of the reactants apart. It's negative where the step releases energy. The surface after was relaxed from this path's end, and may not be in its lowest form.", "eV": {"r²SCAN+rVV10": 0.19, "HSE06-D3(BJ)": 0.05, "rev-vdW-DF2": 0.12, "RPBE": 0.42, "ωB97M-V": 0.09}, "agreement": "The slab's 4 methods with dispersion agree on the sign, and span 0.14 eV, or 74% of r²SCAN+rVV10's value. RPBE, without dispersion, has the same sign as r²SCAN+rVV10."}, {"quantity": "reaction energy to the lowest product found", "definition": "The same equation's energy, to the lowest product of a separate search over sites and conformers, which a learned potential proposed and DFT relaxed. No path to that product was calculated. This case's series take this value. Its route or site, before it relaxed: at an NH bonded to two Si, with that group's own hydrogen, from a start that also touches an NH₂ bonded to one Si. In it N101 is bonded to Si89, Si65 and Mg160; N134 is bonded to H137, H140, Si86 and Mg160; Mg160 is bonded to N101, N153, N134, C171 and C175.", "eV": {"r²SCAN+rVV10": -0.21, "HSE06-D3(BJ)": -0.44, "rev-vdW-DF2": -0.27, "RPBE": 0.32, "ωB97M-V": -0.31}, "agreement": "The slab's 4 methods with dispersion agree on the sign, and span 0.23 eV, or 110% of r²SCAN+rVV10's value. RPBE, without dispersion, has the opposite sign to r²SCAN+rVV10."}, {"quantity": "reaction energy before anything leaves", "definition": "The energy of the path's end less that of the reactants apart.", "eV": {"r²SCAN+rVV10": 0.42, "HSE06-D3(BJ)": 0.3, "rev-vdW-DF2": 0.41, "RPBE": 1.45, "ωB97M-V": 0.29}, "agreement": "The slab's 4 methods with dispersion agree on the sign, and span 0.13 eV, or 31% of r²SCAN+rVV10's value. RPBE, without dispersion, has the same sign as r²SCAN+rVV10."}, {"quantity": "desorption energy of what leaves", "definition": "The energy of the products apart less that of the path's end. It includes the surface's relaxation afterwards, and no barrier to it was searched for.", "eV": {"r²SCAN+rVV10": -0.23, "HSE06-D3(BJ)": -0.24, "rev-vdW-DF2": -0.29, "RPBE": -1.03, "ωB97M-V": -0.2}, "agreement": "The slab's 4 methods with dispersion agree on the sign, and span 0.09 eV, or 39% of r²SCAN+rVV10's value. RPBE, without dispersion, has the same sign as r²SCAN+rVV10.", "zero_point_term_to_add_eV": {"r²SCAN+rVV10": -0.04}}], "rate_constants": {"about": "log₁₀ of rates in s⁻¹ over one saddle at one site, by harmonic transition-state theory. Each takes its method's energies, and r²SCAN+rVV10's quantum vibrations of the atoms that the zero-point terms cover, with those under 50 cm⁻¹ raised to that. The spread is that of the methods with dispersion. It isn't the whole error, since tunnelling, other paths, anharmonic motion and the other atoms' entropy are left out. None is given where a barrier is too low for the theory, or from a molecule that the method binds by under 3kT. They haven't been checked against measurements, and aren't rates of growth or etching.", "tables": [{"of": "From the adsorbed complex over the saddle. The molecule can desorb instead, so this doesn't rank gases by how readily they react.", "rates": [{"celsius": 100, "log10_per_second": {"r²SCAN+rVV10": -4.2, "HSE06-D3(BJ)": -5.5, "rev-vdW-DF2": -3.0, "RPBE": null, "ωB97M-V": -6.6}, "spread_in_decades": 3.6}, {"celsius": 200, "log10_per_second": {"r²SCAN+rVV10": -0.7, "HSE06-D3(BJ)": -1.6, "rev-vdW-DF2": 0.3, "RPBE": null, "ωB97M-V": -2.5}, "spread_in_decades": 2.8}, {"celsius": 300, "log10_per_second": {"r²SCAN+rVV10": 1.6, "HSE06-D3(BJ)": 0.8, "rev-vdW-DF2": 2.4, "RPBE": null, "ωB97M-V": 0.1}, "spread_in_decades": 2.3}, {"celsius": 400, "log10_per_second": {"r²SCAN+rVV10": 3.3, "HSE06-D3(BJ)": 2.6, "rev-vdW-DF2": 3.9, "RPBE": null, "ωB97M-V": 1.9}, "spread_in_decades": 2.0}]}]}, "states": {"about": "All of these are r²SCAN+rVV10's, unless a key names another method. An atom's number is its place in the cell, and a bonded neighbour is any atom within about 1.3 times the sum of the covalent radii, which at a saddle can be a mere contact. Energies count from the surface before the step, with any arriving gas far away. An imaginary wavenumber is from DFT's curvature along a direction that the optimiser's model gave, so its size is a lower limit. Stiff vibrations are the harmonic ones above 1300 cm⁻¹, of the atoms around the reacting bonds alone. A slab's gap and edges are those of the whole thin slab at its k-points, surface states and underside included, so they aren't the material's own. Where a molecule has no bound empty level, its LUMO is a state of its box. The dipole is the whole cell's, and is positive where its positive end is on top.", "in_order": [{"state": "the surface before the step", "is": "a minimum", "lengths_Å": {"N134–H137": 1.01}, "stiff_vibrations_per_cm": [1536, 3524, 3625], "bonded_neighbours_Å": {"N134": "H140 1.01, H137 1.01, Si86 1.73", "H137": "N134 1.01"}, "bader_charges_e": {"N134": -1.57, "H137": 0.36}, "gap_eV": {"r²SCAN+rVV10": 3.73, "HSE06-D3(BJ)": 4.21}, "band_edges_from_the_vacuum_eV": {"r²SCAN+rVV10": {"highest_filled": -4.25, "lowest_empty": -0.52}, "HSE06-D3(BJ)": {"highest_filled": -4.84, "lowest_empty": -0.63}}, "dipole_e_Å": 0.76}, {"state": "the arriving gas", "is": "a molecule of MgC₁₀H₁₀", "lengths_Å": {"Mg160–C171": 2.32, "Mg160–C172": 2.32, "Mg160–C173": 2.32, "Mg160–C174": 2.32, "Mg160–C175": 2.32}, "bonded_neighbours_Å": {"Mg160": "10 C at 2.32 to 2.32", "C171": "H176 1.08, C172 1.42, C175 1.42, Mg160 2.32", "C172": "H177 1.08, C171 1.42, C173 1.42, Mg160 2.32", "C173": "H178 1.08, C174 1.42, C172 1.42, Mg160 2.32", "C174": "H179 1.08, C175 1.42, C173 1.42, Mg160 2.32", "C175": "H180 1.08, C174 1.42, C171 1.42, Mg160 2.32"}, "bader_charges_e": {"Mg160": 1.71, "C171": -0.2, "C172": -0.2, "C173": -0.2, "C174": -0.2, "C175": -0.2}, "homo_lumo_gap_eV": {"r²SCAN+rVV10": 5.27, "HSE06-D3(BJ)": 5.42}}, {"state": "the adsorbed complex", "is": "a minimum off the path, the lowest that was found with the gas whole, which may lie at another site", "energy_eV": -0.73, "lengths_Å": {"Mg160–C171": 2.33, "Mg160–C172": 2.32, "Mg160–C173": 2.94, "Mg160–C174": 3.29, "Mg160–C175": 2.97, "Mg160–N151": 2.17, "Mg160–H157": 2.44}, "bonded_neighbours_Å": {"N151": "H154 1.03, H157 1.03, Si91 1.78, Mg160 2.17", "H157": "N151 1.03", "Mg160": "N151 2.17, C172 2.32, C165 2.33, C171 2.33, C164 2.37, C161 2.40, C163 2.49, C162 2.51", "C171": "H176 1.08, C175 1.41, C172 1.43, Mg160 2.33", "C172": "H177 1.08, C173 1.41, C171 1.43, Mg160 2.32", "C173": "H178 1.08, C174 1.41, C172 1.41", "C174": "H179 1.08, C173 1.41, C175 1.41", "C175": "H180 1.08, C174 1.41, C171 1.41"}, "bader_charges_e": {"N151": -1.67, "H157": 0.4, "Mg160": 1.7, "C171": -0.27, "C172": -0.26, "C173": -0.1, "C174": -0.11, "C175": -0.12, "sum over the atoms from the gas": 0.01}, "gap_eV": {"r²SCAN+rVV10": 4.04, "HSE06-D3(BJ)": 4.5}, "dipole_e_Å": -0.02, "other_bonds_since_the_reactants": "N151–Mg160 formed"}, {"state": "the path's start", "is": "a minimum", "energy_eV": -0.52, "lengths_Å": {"H137–C171": 2.54, "Mg160–N134": 2.17, "N134–H137": 1.03, "Mg160–C171": 3.15, "Mg160–C172": 2.89, "Mg160–C173": 2.34, "Mg160–C174": 2.29, "Mg160–C175": 2.82}}, {"state": "the saddle", "is": "a saddle", "energy_eV": 0.63, "lengths_Å": {"H137–C171": 1.26, "Mg160–N134": 2.03, "N134–H137": 1.62, "Mg160–C171": 2.96, "Mg160–C172": 3.05, "Mg160–C173": 2.74, "Mg160–C174": 2.51, "Mg160–C175": 2.7}, "angles_deg": {"N134–H137–C171": 165, "Mg160–C171–H137": 49, "H137–N134–Mg160": 79, "C171–Mg160–N134": 67, "C172–Mg160–N134": 79, "C173–Mg160–N134": 106, "C174–Mg160–N134": 115, "C175–Mg160–N134": 89}, "imaginary_wavenumber_per_cm": 515, "bonded_neighbours_Å": {"N134": "H140 1.03, Si86 1.73, Mg160 2.03", "H137": "C171 1.26", "Mg160": "N134 2.03, C163 2.30, C162 2.34, C164 2.36, C161 2.46, C165 2.47, C174 2.51, C175 2.70", "C171": "H176 1.09, H137 1.26, C172 1.46, C175 1.46", "C172": "H177 1.08, C173 1.37, C171 1.46", "C173": "H178 1.08, C172 1.37, C174 1.45", "C174": "H179 1.08, C175 1.38, C173 1.45, Mg160 2.51", "C175": "H180 1.08, C174 1.38, C171 1.46, Mg160 2.70"}, "bader_charges_e": {"N134": -1.84, "H137": 0.27, "Mg160": 1.72, "C171": -0.16, "C172": -0.07, "C173": -0.12, "C174": -0.17, "C175": -0.13}, "gap_eV": {"r²SCAN+rVV10": 2.98, "HSE06-D3(BJ)": 3.89}, "dipole_e_Å": 0.57}, {"state": "the path's end", "is": "a minimum", "energy_eV": 0.42, "lengths_Å": {"H137–C171": 1.09, "Mg160–N134": 1.94, "N134–H137": 2.82, "Mg160–C171": 3.42, "Mg160–C172": 3.91, "Mg160–C173": 3.68, "Mg160–C174": 2.96, "Mg160–C175": 2.74}, "bonded_neighbours_Å": {"N134": "H140 1.02, Si86 1.70, Mg160 1.94", "H137": "C171 1.09", "Mg160": "N134 1.94, C162 2.35, C164 2.36, C163 2.36, C161 2.36, C165 2.36", "C171": "H137 1.09, H176 1.10, C172 1.49, C175 1.49", "C172": "H177 1.08, C173 1.35, C171 1.49", "C173": "H178 1.08, C172 1.35, C174 1.46", "C174": "H179 1.08, C175 1.36, C173 1.46", "C175": "H180 1.08, C174 1.36, C171 1.49"}, "bader_charges_e": {"N134": -1.97, "H137": 0.08, "Mg160": 1.71, "C171": 0.01, "C172": -0.04, "C173": -0.04, "C174": -0.07, "C175": -0.16}, "gap_eV": {"r²SCAN+rVV10": 2.17, "HSE06-D3(BJ)": 3.15}, "dipole_e_Å": 0.84}, {"state": "the surface after the step", "is": "a minimum", "lengths_Å": {"Mg160–N134": 2.01}, "stiff_vibrations_per_cm": [3592], "bonded_neighbours_Å": {"N134": "H140 1.01, Si86 1.68, Mg160 2.01", "Mg160": "N134 2.01, N143 2.29, N95 2.56, C163 2.40, C165 2.40, C164 2.40, C161 2.40, C162 2.41"}, "bader_charges_e": {"N134": -1.93, "Mg160": 1.72}, "gap_eV": {"r²SCAN+rVV10": 3.85, "HSE06-D3(BJ)": 4.39}, "band_edges_from_the_vacuum_eV": {"r²SCAN+rVV10": {"highest_filled": -4.98, "lowest_empty": -1.14}, "HSE06-D3(BJ)": {"highest_filled": -5.58, "lowest_empty": -1.19}}, "dipole_e_Å": 0.15, "other_bonds_since_the_reactants": "N95–Mg160 and N143–Mg160 formed"}, {"state": "the leaving gas", "is": "a molecule of C₅H₆", "lengths_Å": {"H137–C171": 1.1}, "bonded_neighbours_Å": {"H137": "C171 1.10", "C171": "H176 1.10, H137 1.10, C172 1.50, C175 1.50", "C172": "H177 1.08, C173 1.35, C171 1.50", "C173": "H178 1.08, C172 1.35, C174 1.46", "C174": "H179 1.08, C175 1.35, C173 1.46", "C175": "H180 1.08, C174 1.35, C171 1.50"}, "bader_charges_e": {"H137": 0.03, "C171": 0.02, "C172": -0.05, "C173": -0.04, "C174": -0.04, "C175": -0.05}, "homo_lumo_gap_eV": {"r²SCAN+rVV10": 4.15, "HSE06-D3(BJ)": 5.0}}]}, "structures": {"about": "Positions in Å of the reacting groups and the atoms that hold them, with the vacuum along +z. The slab is periodic in its plane, so two bonded atoms may be printed a cell apart. The minima and saddles are r²SCAN+rVV10's.", "the path's start": "Si86 1.50 9.83 13.04; N134 1.73 8.89 14.56; H137 0.77 8.87 14.91; H140 1.90 7.92 14.25; Mg160 2.43 8.99 16.60; C161 4.35 9.00 18.18; C162 4.76 9.11 16.83; C163 4.41 7.89 16.18; C164 3.77 7.06 17.13; C165 3.75 7.75 18.37; H166 4.48 9.76 18.94; H167 5.28 9.95 16.40; H168 4.61 7.62 15.15; H169 3.39 6.07 16.96; H170 3.32 7.38 19.29; C171 -0.45 10.27 16.65; C172 -0.42 8.93 17.09; C173 0.60 8.80 18.05; C174 1.21 10.08 18.21; C175 0.56 10.97 17.33; H176 -1.13 10.69 15.92; H177 -1.07 8.13 16.76; H178 0.81 7.92 18.65; H179 1.94 10.35 18.96; H180 0.76 12.03 17.27", "the saddle": "Si86 1.52 9.80 13.09; N134 1.84 8.99 14.59; H137 0.64 9.64 15.46; H140 1.56 8.02 14.42; Mg160 2.63 8.90 16.46; C161 4.31 8.93 18.25; C162 4.92 8.94 16.96; C163 4.59 7.71 16.32; C164 3.76 6.97 17.20; C165 3.61 7.72 18.40; H166 4.40 9.72 18.98; H167 5.55 9.72 16.58; H168 4.88 7.41 15.33; H169 3.35 5.99 17.01; H170 3.04 7.42 19.26; C171 -0.09 10.08 16.38; C172 -0.36 8.84 17.10; C173 0.49 8.76 18.17; C174 1.25 9.99 18.26; C175 0.87 10.80 17.22; H176 -0.86 10.62 15.85; H177 -1.02 8.06 16.76; H178 0.58 7.92 18.85; H179 1.96 10.23 19.03; H180 1.24 11.80 17.04", "the path's end": "Si86 1.52 9.79 13.10; N134 1.94 8.96 14.52; H137 -0.33 10.19 15.66; H140 1.74 7.97 14.35; Mg160 2.57 9.07 16.35; C161 3.99 9.15 18.23; C162 4.80 9.01 17.08; C163 4.52 7.75 16.49; C164 3.52 7.12 17.27; C165 3.19 7.99 18.35; H166 4.00 9.99 18.91; H167 5.53 9.73 16.74; H168 4.94 7.36 15.58; H169 3.08 6.16 17.08; H170 2.47 7.78 19.13; C171 -0.48 10.59 16.67; C172 -1.10 9.59 17.59; C173 -0.28 9.38 18.64; C174 0.90 10.23 18.49; C175 0.81 10.93 17.33; H176 -1.12 11.47 16.51; H177 -2.05 9.12 17.41; H178 -0.46 8.72 19.47; H179 1.69 10.29 19.22; H180 1.50 11.69 17.00"}, "notes_on_the_results": {"doubts": ["The products apart lie below the path's end, so the surface or the molecule has rearranged, and the desorption energy is no plain binding energy.", "The path starts where Mg160–C171 parted already. No path up to there was converged, so a higher saddle may come first."]}, "run_times": ["search for the step's paths with the learned potential PET-MAD and D3(BJ) (180 atoms): 7,937 s on 16 vCPUs (AMD EPYC).", "first guesses at the step's saddles with the learned potential PET-MAD and D3(BJ) (180 atoms): 628 s on 16 vCPUs (AMD EPYC).", "searches for saddles and their ends with a learned potential, and not DFT, 3 runs (180 atoms): 47 to 439 s each on one shared H100.", "turning groups about their bonds, with no energies: 4 s on 4 vCPUs (AMD EPYC).", "relaxations with a learned potential, and not DFT, 2 runs (169 to 180 atoms): 44 to 52 s each on one shared H100.", "checks of the proposed structures with the learned potential PET-MAD and D3(BJ), 2 runs (180 atoms): 108 to 3,179 s each on 8 vCPUs (AMD EPYC, Intel Xeon).", "r²SCAN+rVV10 relaxation in our DFT code, with the learned potential PET-MAD choosing the steps, 10 runs (159 to 180 atoms): 34 to 257 s each on 16 vCPUs (AMD EPYC).", "r²SCAN+rVV10 single point in our DFT code, with a search for lower electronic states, 13 runs (159 to 180 atoms): 48 to 117 s each on 16 vCPUs (AMD EPYC, Intel Xeon).", "r²SCAN+rVV10 relaxation of a molecule in our DFT code, with the learned potential PET-MAD choosing the steps, 3 runs (11 to 21 atoms): 30 to 48 s each on 8 vCPUs (AMD EPYC, Intel Xeon).", "r²SCAN+rVV10 single point of a molecule in our DFT code, with a search for lower electronic states, 3 runs (11 to 21 atoms): 42 to 54 s each on 8 vCPUs (AMD EPYC).", "r²SCAN+rVV10 search for saddles and their ends in our DFT code, with the learned potential PET-MAD choosing the steps, 3 runs (180 atoms): 314 to 1,937 s each on 16 vCPUs (AMD EPYC).", "search for the lowest product with the learned potential PET-MAD and D3(BJ) (180 atoms): 896 s on 16 vCPUs (Intel Xeon).", "rev-vdW-DF2 single point in our DFT code, with a search for lower electronic states, 2 runs (159 to 169 atoms): 31 to 53 s each on 16 vCPUs (AMD EPYC).", "RPBE single point in our DFT code, with a search for lower electronic states, 2 runs (159 to 169 atoms): 21 to 32 s each on 16 vCPUs (AMD EPYC).", "HSE06-D3(BJ) single point in our DFT code, with a search for lower electronic states (169 atoms): 14 s on one H100.", "ωB97M-V single point in our DFT code, with a search for lower electronic states, 2 runs (159 to 169 atoms): 23 s each on one H200.", "rev-vdW-DF2 single point of a molecule in our DFT code, with a search for lower electronic states, 2 runs (11 to 21 atoms): 32 to 42 s each on 8 vCPUs (AMD EPYC).", "RPBE single point of a molecule in our DFT code, with a search for lower electronic states, 2 runs (11 to 21 atoms): 18 s each on 8 vCPUs (AMD EPYC).", "HSE06-D3(BJ) single point of a molecule in our DFT code, with a search for lower electronic states (21 atoms): 9 s on one H200.", "ωB97M-V single point of a molecule in our DFT code, with a search for lower electronic states (21 atoms): 17 s on one H200.", "HSE06-D3(BJ) single point of a molecule in our DFT code, with a search for lower electronic states (11 atoms): 29 s on 8 vCPUs (AMD EPYC).", "ωB97M-V single point of a molecule in our DFT code, with a search for lower electronic states (11 atoms): 87 s on 8 vCPUs (AMD EPYC).", "HSE06-D3(BJ) single point in our DFT code, with a search for lower electronic states (159 atoms): 18 s on one H200.", "rev-vdW-DF2 single points on 4 structures in our DFT code, with a search for lower electronic states (180 atoms): 267 s on 16 vCPUs (AMD EPYC).", "RPBE single points on 4 structures in our DFT code, with a search for lower electronic states (180 atoms): 159 s on 16 vCPUs (AMD EPYC).", "HSE06-D3(BJ) single points on 4 structures in our DFT code, with a search for lower electronic states (180 atoms): 53 s on one H200.", "ωB97M-V single points on 4 structures in our DFT code, with a search for lower electronic states (180 atoms): 106 s on one H200.", "r²SCAN+rVV10 force constants by finite differences in our DFT code, 5 runs (159 to 180 atoms): 223 to 1,180 s each on 16 vCPUs (AMD EPYC, Intel Xeon).", "r²SCAN+rVV10 force constants by finite differences in our DFT code, 2 runs (11 to 21 atoms): 278 to 420 s each on 8 vCPUs (AMD EPYC)."]}